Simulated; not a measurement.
{"formula": "AlO(OH)", "space_group": "Pnma", "property": "relaxed structure and ground state", "method": {"name": "AM05", "program": "VASP 6.6.1", "in_general": "The crystal is relaxed with density functional theory in VASP, a plane-wave PAW code, using AM05, a GGA functional, with spin. DFT starts from a learned potential's guess (PET-MAD or PET-OMat) where that lies near the starting structure, and from the starting structure too where the guess goes far. A few collinear magnetic orders are tried wherever a moment survives, and the relaxation keeps the starting symmetry unless such an order lowers it. All this is at 0 K, for perfectly ordered crystals, without zero-point energy, spin–orbit coupling, a Hubbard U or long-range dispersion forces. VASP gives the energies, forces and stresses, and our own optimiser moves the atoms and the cell, with the stress corrected for the finite cutoff."}, "values": {"volume_Å3_per_atom": 7.35, "density_g_per_cm3": 3.39, "band_gap_eV": 5.97, "least_direct_gap_eV": 5.99, "magnetic_order": "none"}, "structure": {"cell": {"a": 9.429, "b": 2.849, "c": 4.377}, "sites": [["Al", "4c", 0.1417, 0.25, 0.0522], ["O", "4c", 0.3045, 0.25, 0.8038], ["O", "4c", 0.4435, 0.25, 0.3047], ["H", "4c", 0.4037, 0.25, 0.0852]], "relaxed_in": "AM05", "starting_structure": "a measured one from the Crystallography Open Database", "before_relaxation": {"space_group": "Pnma", "cell": {"a": 9.425, "b": 2.845, "c": 4.401}, "sites": [["Al", "4c", 0.1446, 0.25, 0.0448], ["O", "4c", 0.3012, 0.25, 0.7877], ["O", "4c", 0.4465, 0.25, 0.303], ["H", "4c", 0.4124, 0.25, 0.0905]]}}, "measured": ["Measured at an unlisted temperature: a = 9.425 Å, b = 2.845 Å and c = 4.401 Å (Hill, Physics and Chemistry of Minerals, 1979; COD 9005758). The relaxed volume is 0.4% smaller. In the measured cell, the relaxed fractional coordinates put every atom within 0.09 Å of its measured place."], "notes_on_the_results": {"notes": ["Relaxed AlO(OH): space group Pnma, 16 atoms in the primitive cell, 7.35 Å³ per atom, 3.39 g/cm³", "Neighbours: Al has 6 O at 1.87 to 1.97 Å [AlO₆ octahedron, angles 78 to 99°]. O1 has 1 H at 1.55 Å on another atom and 3 Al (2 at 1.87 and 1 at 1.88 Å). O2 has 1 H at 1.03 Å and 3 Al (2 at 1.96 and 1 at 1.97 Å). H has 1 O at 1.03 Å, and faces 1 O at 1.55 Å (O–H···O 164°). The shortest Al–Al distance is 2.85 Å.", "Elemental O couldn't be calculated in AM05, so there is no formation energy.", "Magnetism: no moments survive from a start with parallel spins.", "Band gap (AM05): 5.97 eV, indirect, from a point near k = (0, 0.05, 0.09) to Γ. At their nearest, the two edges' k-points lie 0.17 Å⁻¹ apart. The least direct gap is 5.99 eV, at Γ. Here k is in the reciprocal axes of the conventional cell."]}, "run_times": {"this_calculation": ["VASP, AM05 single point, 2 runs (16 atoms): 31 s (48 k-points, spin-polarised, light settings) and 34 s (160 k-points) on 32 vCPUs (Intel Xeon).", "The learned potential PET-OMat, finite-difference Hessian to precondition DFT's relaxation (16 atoms): 12 s on 4 vCPUs (AMD EPYC).", "VASP, AM05 relaxation (16 atoms, 48 k-points, 5 steps): 70 s on 32 vCPUs (Intel Xeon).", "VASP, AM05 single point with band energies (16 atoms, 80 k-points, bands at 150 k-points): 55 s on 32 vCPUs (Intel Xeon).", "Together these used 1.7 vCPU-hours."]}}